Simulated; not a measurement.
{"subject": "A step of wet etching: the Ge–Ge bond of Ge(GeH₃)₃–GeH₃, attacked in water by water, helped by NH₃, with 3 further water molecules", "context": "The cluster is a free molecule that stands for one site of germanium, with no lattice to hold it. The etchant is met in ammonia and the SC-1 clean. Clusters and etchants are crossed systematically, so this needn't be a workable etch, and one step's rate isn't a film's etch rate.", "cluster_smiles": "[GeH3][Ge:1]([GeH3])([GeH3])[GeH3:2]", "etchant_smiles": "[OH2:3].N", "numbered_atoms": "1 is the centre, 2 leaves it, and 3 or an atom like it attacks. Protons on N, O, S and halogens are free to move, so the names are of the starting forms.", "total_charge": 0, "method": {"search": "A learned potential (OrbMol-v2), with a correction for the solvent that we fitted to DFT, searched at random for the complexes, intermediates and saddles, with protons passing directly or by way of the other molecules. It kept only paths on which the named etchant breaks the named bond, though a water may bind the centre too, and which leave the cluster's other bonds whole. So an attack by another of the molecules, on another bond or on a capping group may be faster. Most of that search ran on a quicker network that we taught to copy the potential, which then refined the lowest. All structures are closed shells, so no path by way of radicals, or of the solid's own electrons and holes, was searched.", "structures_and_vibrations": "B3LYP-D4 in PySCF, in a C-PCM continuum of water with SMD's radii (but at least 2 Å for metals), then converged the lowest candidates, followed each saddle downhill to both its ends by relaxations in short steps, and gave the vibrations, by differences of its forces. Its basis is def2-SVP on H to F, and def2-TZVP on heavier atoms without the main groups' f functions, with diffuse functions on N, chalcogens and halogens. Every structure, vibration and energy here is from DFT or beyond. ", "energies": "Final energies are single points by PySCF, in the def2-TZVPD basis with density fitting, in SMD's continuum of water at 25 °C, with SMD18's radii for Br and I and at least 2 Å for each metal. Elements past Kr have def2's scalar-relativistic core potentials, and there is no other relativity, no spin–orbit coupling and no counterpoise correction. The second continuum is C-PCM, with 1.2 times the van der Waals radii (1.32 Å for H, and at least 2.4 Å for metals) and no surface tensions. The values in a vacuum are on the same structures. There most ions with two or more negative charges don't bind their last electrons, which only the basis holds in.", "charges_and_bond_orders": "Charges, Wiberg's bond orders (both in intrinsic atomic orbitals) and frontier levels are ωB97M-V's in SMD. Atoms are numbered by their lines in that point's own structure, and angles are in degrees.", "free_energies": "A free energy adds to each method's energy the zero-point and thermal terms of a rigid rotor and harmonic oscillator, with Grimme's free-rotor entropy for soft modes, at 1 mol/L. Each state is the lowest arrangement that was found for it, with no symmetry number or entropy of conformers, so values are for one bond. Changes of conformer and of hydrogen bonds, the moves of protons away from an intermediate's centre or within the reactants' and products' complexes, and a metal's uptake of water are all taken to be fast.", "barriers_and_rates": "The barrier is the largest rise in free energy along the path, from the separate reactants, their complex, or any intermediate that is reached before that rise's top. B3LYP-D4, with estimated thermal terms, judges which minima off the path are so reached. But where such a minimum seemed deep enough to raise the barrier, and its way in lay within about 30 kJ/mol of that top, ωB97M-V at 25 °C settles it for all methods. Every method's barrier is along the path that is lowest by ωB97M-V, which needn't be its own lowest. Rates are Eyring's, with no tunnelling or recrossing. The continuum is that of pure water at 25 °C at every temperature, which is a rough stand-in for a hot or concentrated bath, and its own entropy is counted in the energy. Bringing molecules together costs a gas's entropy here, so a barrier from the separate reactants probably grows too fast with temperature, by roughly 15 kJ/mol in 100 K, and these rates give no reliable activation energy."}, "known_errors": "These calculations missed their check against measurements, in every method. On 31 measured rates of molecules in water, ωB97M-V's barriers are 13 kJ/mol (17%) off on average, which is over a hundredfold in rate. It orders 49 of 53 clearly different pairs of molecules' rates rightly, but its differences are about as far off as the measured ones are large. Against 19 etch rates of Si, Ge and their compounds, each taken as one site's barrier, it's 27 kJ/mol (30%) off, and orders only 16 of 21 clear pairs rightly, so it doesn't predict selectivities. Its 22 activation energies are 30 kJ/mol (51%) too low on average. No molecule tested an oxidation, fluoride's attack on Si, or any bond of Si or Ge but Si–O, and nothing tested HfO₂, ZrO₂, a low-k film or any III–V compound but AlN. For bonds of Ge, ωB97M-V rightly makes SiGe slower than Si in TMAH, but with a barrier 40 kJ/mol (46%) too high. That of Ge in H₂O₂ is 57 (83%) too high, which wrongly makes it slower than Si there, though it really etches far faster. Water's own path also runs in such a bath, so a barrier above water's doesn't mean that this etchant slows the step. In our own tests, three new searches in place of the one, with an earlier and less thorough way of following them up, moved 102 barriers by 4 kJ/mol (6%) on average, 13 of them by over 10, and by at most 26. Converging and vibrating the structures again in a triple-zeta basis on every atom moved 21 smaller cases' barriers by 1.2 kJ/mol (1.4%) on average, and by at most 4. The forces leave out the grid's response. Adding it, on a finer grid, moved 34 structures' free energies by 0.3 kJ/mol on average (0.4% of a typical barrier), and by at most 3.", "separate_reactants": {"about": "The zero of every level is the cluster alone at 1 mol/L, and the etchant together with its waters at 1 mol/L, each in the continuum.", "cluster": {"centre": "Ge2", "centre's_charge": -0.1, "centre's_neighbours": [{"atoms": "Ge2–Ge5", "group": "GeH₃, which leaves", "length_ang": 2.438, "bond_order": 0.98, "charge": 0.29}, {"atoms": "Ge2–Ge1", "group": "GeH₃", "length_ang": 2.438, "bond_order": 0.98, "charge": 0.29, "angle_from_the_leaving_atom": 110}, {"atoms": "Ge2–Ge3", "group": "GeH₃", "length_ang": 2.438, "bond_order": 0.98, "charge": 0.29, "angle_from_the_leaving_atom": 110}, {"atoms": "Ge2–Ge4", "group": "GeH₃", "length_ang": 2.438, "bond_order": 0.98, "charge": 0.29, "angle_from_the_leaving_atom": 109}], "highest_filled_eV": -9.221, "lowest_empty_eV": 1.117}, "etchant_with_its_waters": {"molecules": "NH₃ + 4 H₂O", "highest_filled_eV": -10.638, "imaginary_modes_counted_as_real_per_cm": ["34i"]}}, "mechanism": "direct: no adduct of the new group was found to lie on the path", "lowest_path_found": [{"point": "the reactants' complex", "molecules": "Ge₅H₁₂ + NH₃ + 4 H₂O", "free_energy_at_25_C_kJ_per_mol": {"ωB97M-V": 24.1, "PBE0-D3(BJ)": 22.8, "r²SCAN-D4": 24.7, "LC-ωPBE-D3(BJ)": 21.8, "ωB97M-V in C-PCM": 44.8}, "energy_without_thermal_terms_by_ωB97M-V_kJ_per_mol": -33.9, "centre": "Ge2", "centre's_charge": -0.1, "centre's_neighbours": [{"atoms": "Ge2–Ge5", "group": "GeH₃, which leaves", "length_ang": 2.442, "bond_order": 0.98, "charge": 0.28}, {"atoms": "Ge2–Ge1", "group": "GeH₃", "length_ang": 2.442, "bond_order": 0.98, "charge": 0.29, "angle_from_the_leaving_atom": 108}, {"atoms": "Ge2–Ge3", "group": "GeH₃", "length_ang": 2.438, "bond_order": 0.98, "charge": 0.28, "angle_from_the_leaving_atom": 111}, {"atoms": "Ge2–Ge4", "group": "GeH₃", "length_ang": 2.437, "bond_order": 0.98, "charge": 0.28, "angle_from_the_leaving_atom": 111}]}, {"point": "saddle 1", "what": "Between the two ends of its descents, Ge2–O9 forms, Ge2–Ge5 breaks, H26 moves from O8 to N7 and H28 moves from O9 to O8.", "unstable_mode_per_cm": "56i", "that_mode_mostly_changes": ["Ge2–Ge5", "Ge2–O9"], "free_energy_at_25_C_kJ_per_mol": {"ωB97M-V": 135.2, "PBE0-D3(BJ)": 132.0, "r²SCAN-D4": 125.8, "LC-ωPBE-D3(BJ)": 144.8, "ωB97M-V in C-PCM": 137.7}, "energy_without_thermal_terms_by_ωB97M-V_kJ_per_mol": 75.4, "centre": "Ge2", "centre's_charge": 0.22, "centre's_neighbours": [{"atoms": "Ge2–Ge5", "group": "GeH₃, which leaves", "length_ang": 2.752, "bond_order": 0.6, "charge": -0.1}, {"atoms": "Ge2–Ge1", "group": "GeH₃", "length_ang": 2.44, "bond_order": 0.96, "charge": 0.26, "angle_from_the_leaving_atom": 88}, {"atoms": "Ge2–Ge3", "group": "GeH₃", "length_ang": 2.438, "bond_order": 0.96, "charge": 0.27, "angle_from_the_leaving_atom": 89}, {"atoms": "Ge2–Ge4", "group": "GeH₃", "length_ang": 2.441, "bond_order": 0.96, "charge": 0.25, "angle_from_the_leaving_atom": 88}, {"atoms": "Ge2–O9", "group": "OH", "length_ang": 2.112, "bond_order": 0.35, "charge": -0.94, "hydrogen_bonds_accepted": 1, "angle_from_the_leaving_atom": 178}], "other_changing_bonds": [{"atoms": "O8–H28", "length_ang": 1.029, "bond_order": 0.66}, {"atoms": "O9–H28", "length_ang": 1.544, "bond_order": 0.2}]}, {"point": "intermediate 1", "what": "an intermediate with the bond broken and a new group on the centre", "molecules": "Ge₄H₁₀O + GeH₃⁻ + NH₄⁺ + 3 H₂O", "free_energy_at_25_C_kJ_per_mol": {"ωB97M-V": 128.6, "PBE0-D3(BJ)": 126.7, "r²SCAN-D4": 122.5, "LC-ωPBE-D3(BJ)": 140.4, "ωB97M-V in C-PCM": 137.4}, "energy_without_thermal_terms_by_ωB97M-V_kJ_per_mol": 69.6, "centre": "Ge2", "centre's_charge": 0.42, "centre's_neighbours": [{"atoms": "Ge2–Ge5", "group": "GeH₃, which leaves", "length_ang": 4.175, "bond_order": 0, "charge": -0.4}, {"atoms": "Ge2–Ge1", "group": "GeH₃", "length_ang": 2.44, "bond_order": 0.97, "charge": 0.28, "angle_from_the_leaving_atom": 153}, {"atoms": "Ge2–Ge3", "group": "GeH₃", "length_ang": 2.445, "bond_order": 0.96, "charge": 0.27, "angle_from_the_leaving_atom": 86}, {"atoms": "Ge2–Ge4", "group": "GeH₃", "length_ang": 2.445, "bond_order": 0.96, "charge": 0.27, "angle_from_the_leaving_atom": 74}, {"atoms": "Ge2–O10", "group": "OH", "length_ang": 1.862, "bond_order": 0.7, "charge": -0.79, "hydrogen_bonds_accepted": 2, "angle_from_the_leaving_atom": 51}], "imaginary_modes_counted_as_real_per_cm": ["35i"]}, {"point": "saddle 2", "what": "Between the two ends of its descents, H33 moves from O10 to Ge5.", "unstable_mode_per_cm": "1357i", "that_mode_mostly_changes": ["O10–H33", "Ge5–H33"], "free_energy_at_25_C_kJ_per_mol": {"ωB97M-V": 152.9, "PBE0-D3(BJ)": 140.7, "r²SCAN-D4": 128.0, "LC-ωPBE-D3(BJ)": 153.7, "ωB97M-V in C-PCM": 156.4}, "energy_without_thermal_terms_by_ωB97M-V_kJ_per_mol": 107.9, "centre": "Ge2", "centre's_charge": 0.44, "centre's_neighbours": [{"atoms": "Ge2–Ge5", "group": "GeH₄, which leaves", "length_ang": 4.08, "bond_order": 0, "charge": -0.05}, {"atoms": "Ge2–Ge1", "group": "GeH₃", "length_ang": 2.447, "bond_order": 0.96, "charge": 0.25, "angle_from_the_leaving_atom": 154}, {"atoms": "Ge2–Ge3", "group": "GeH₃", "length_ang": 2.448, "bond_order": 0.95, "charge": 0.24, "angle_from_the_leaving_atom": 79}, {"atoms": "Ge2–Ge4", "group": "GeH₃", "length_ang": 2.446, "bond_order": 0.95, "charge": 0.25, "angle_from_the_leaving_atom": 85}, {"atoms": "Ge2–O10", "group": "O", "length_ang": 1.816, "bond_order": 0.79, "charge": -0.88, "hydrogen_bonds_accepted": 3, "angle_from_the_leaving_atom": 46}], "other_changing_bonds": [{"atoms": "Ge5–H33", "length_ang": 1.775, "bond_order": 0.62}, {"atoms": "O10–H33", "length_ang": 1.326, "bond_order": 0.32}], "other_imaginary_modes_counted_as_real_per_cm": ["5i"]}, {"point": "the products' complex", "molecules": "Ge₄H₁₀O + GeH₄ + NH₃ + 3 H₂O", "free_energy_at_25_C_kJ_per_mol": {"ωB97M-V": 55.2, "PBE0-D3(BJ)": 65.0, "r²SCAN-D4": 58.0, "LC-ωPBE-D3(BJ)": 55.5, "ωB97M-V in C-PCM": 70.8}, "energy_without_thermal_terms_by_ωB97M-V_kJ_per_mol": 4.6, "centre": "Ge2", "centre's_charge": 0.42, "centre's_neighbours": [{"atoms": "Ge2–Ge5", "group": "GeH₄, which leaves", "length_ang": 4.803, "bond_order": 0, "charge": 0.39}, {"atoms": "Ge2–Ge1", "group": "GeH₃", "length_ang": 2.447, "bond_order": 0.96, "charge": 0.27}, {"atoms": "Ge2–Ge3", "group": "GeH₃", "length_ang": 2.441, "bond_order": 0.97, "charge": 0.28}, {"atoms": "Ge2–Ge4", "group": "GeH₃", "length_ang": 2.445, "bond_order": 0.96, "charge": 0.26}, {"atoms": "Ge2–O8", "group": "OH", "length_ang": 1.853, "bond_order": 0.72, "charge": -0.82, "hydrogen_bonds_accepted": 2}]}], "barrier": {"at_25_C_kJ_per_mol": {"ωB97M-V": 152.9, "PBE0-D3(BJ)": 140.7, "r²SCAN-D4": 128.0, "LC-ωPBE-D3(BJ)": 153.7, "ωB97M-V in C-PCM": 156.4}, "range_over_the_methods_kJ_per_mol": 28.4, "that_range_as_percent_of_ωB97M-V's_barrier": 19, "by_ωB97M-V_it_runs": "from the separate reactants to saddle 2", "its_parts_by_ωB97M-V_kJ_per_mol": {"energy_in_a_vacuum": 148.8, "the_continuum": -40.9, "zero_point_energy": -8.6, "thermal_enthalpy": -0.7, "minus_T_times_entropy": 54.3}, "the_same_rise_by_the_structures'_B3LYP-D4_kJ_per_mol": 145.4}, "rates": [{"celsius": 25, "barrier_by_ωB97M-V_kJ_per_mol": 152.9, "log10_of_the_rate_per_second_with_1_mol_per_L_of_etchant": {"ωB97M-V": -14.0, "PBE0-D3(BJ)": -11.9, "r²SCAN-D4": -9.6, "LC-ωPBE-D3(BJ)": -14.1, "ωB97M-V in C-PCM": -14.6}, "log10_of_the_dilute_rate_constant_from_the_separate_reactants_by_ωB97M-V_L_per_mol_s": -14.0}, {"celsius": 80, "barrier_by_ωB97M-V_kJ_per_mol": 163.3, "log10_of_the_rate_per_second_with_1_mol_per_L_of_etchant": {"ωB97M-V": -11.3, "PBE0-D3(BJ)": -9.5, "r²SCAN-D4": -7.6, "LC-ωPBE-D3(BJ)": -11.4, "ωB97M-V in C-PCM": -11.8}}], "net_reaction": {"about": "That bond's reaction with the neutral reagent, between separate molecules in the continuum with no explicit water, each at 1 mol/L but for water, which is pure. Against eight measured equilibria, ωB97M-V's net reactions are 28 kJ/mol (109%) too favourable for the four in which HF replaces a borate's OH, and 6 (47%) off on average for the rest.", "smiles": "O + [GeH3][Ge]([GeH3])([GeH3])[GeH3] >> [GeH4] + [OH][Ge]([GeH3])([GeH3])[GeH3]", "free_energy_at_25_C_kJ_per_mol": {"ωB97M-V": 22.0, "PBE0-D3(BJ)": 34.6, "r²SCAN-D4": 22.4, "LC-ωPBE-D3(BJ)": 29.0, "ωB97M-V in C-PCM": 23.1}, "energy_without_thermal_terms_by_ωB97M-V_kJ_per_mol": 44.4}, "other_saddles_or_held_points": {"about": "These are the structures' own B3LYP-D4 energies, with no thermal terms, above the reactants' complex. None is on the paths above.", "list": [{"between": ["the reactants' complex", "a side reaction's product"], "is_a_saddle": true, "energy_kJ_per_mol": 110.5, "changing_bonds_ang": ["Ge–Ge 2.81", "Ge–O 2.08", "O–H 1.55", "N–H 1.09"]}, {"between": ["the products' complex", "an intermediate with the bond broken and a new group on the centre"], "is_a_saddle": true, "energy_kJ_per_mol": 140.4, "changing_bonds_ang": ["Ge–H 1.94", "O–H 1.16"]}]}, "starts_in_the_search": 9522, "series": ["Ge–GeH₃, with H or GeH₃ on the centre, in which what changes is the number of GeH₃ groups on the centre", "Ge–GeH₃, with OH or GeH₃ on the centre, in which what changes is the number of GeH₃ groups on the centre", "Ge–GeH₃, with F or GeH₃ on the centre, in which what changes is the number of GeH₃ groups on the centre", "Ge–GeH₃, with GeH₃ or OGeH₃ on the centre, in which what changes is the number of OGeH₃ groups on the centre", "Ge(GeH₃)₃–GeH₃ with each etchant"], "structures_ang": {"the separate cluster": ["Ge 1.900 -1.438 0.512", "Ge -0.003 -0.001 0.003", "Ge -2.070 -1.262 0.287", "Ge 0.167 0.778 -2.301", "Ge 0.001 1.920 1.503", "H 1.839 -1.941 1.971", "H 1.923 -2.671 -0.418", "H 3.230 -0.673 0.327", "H -2.196 -1.788 1.734", "H -2.112 -2.474 -0.669", "H -3.300 -0.376 -0.009", "H 0.114 -0.409 -3.287", "H -0.993 1.739 -2.645", "H 1.496 1.531 -2.528", "H 1.305 2.733 1.352", "H -1.187 2.859 1.193", "H -0.115 1.471 2.976"], "the reactants' complex": ["Ge -2.906 -1.181 -2.961", "Ge -1.234 -0.998 -1.191", "Ge 0.963 -1.356 -2.185", "Ge -1.413 1.242 -0.246", "Ge -1.722 -2.700 0.490", "O 1.492 -1.008 1.850", "N 2.136 2.407 -1.081", "O 2.569 1.467 1.424", "O -0.698 -0.235 3.290", "O 0.760 2.217 3.457", "H -2.660 -0.130 -4.066", "H -2.865 -2.579 -3.617", "H -4.330 -0.959 -2.404", "H 2.067 -1.446 -1.109", "H 1.324 -0.191 -3.133", "H 0.988 -2.666 -3.003", "H -1.382 2.296 -1.376", "H -0.275 1.559 0.736", "H -2.755 1.389 0.506", "H -2.786 -2.189 1.485", "H -2.278 -3.971 -0.190", "H -0.466 -3.104 1.289", "H 1.387 3.103 -1.081", "H 1.266 -1.395 0.990", "H 2.432 1.827 0.483", "H 1.839 1.661 -1.715", "H 2.950 2.851 -1.512", "H 3.517 1.548 1.605", "H 1.919 -0.140 1.639", "H -1.463 -0.187 2.697", "H 0.037 -0.585 2.727", "H 1.411 2.024 2.747", "H 0.173 1.431 3.452"], "saddle 1": ["Ge -2.045 1.970 0.408", "Ge -1.285 -0.209 -0.385", "Ge -2.103 -1.128 -2.489", "Ge 0.142 -1.590 1.036", "Ge -3.451 -1.336 0.886", "O 0.790 1.534 2.994", "N 3.816 -0.006 -0.468", "O 1.995 -1.153 -2.226", "O 0.336 0.644 -1.436", "O 2.064 1.930 0.587", "H -3.496 2.242 -0.054", "H -2.059 2.003 1.958", "H -1.168 3.153 -0.068", "H -1.188 -0.837 -3.703", "H -3.504 -0.560 -2.815", "H -2.254 -2.662 -2.372", "H 1.651 -1.270 0.942", "H -0.263 -1.436 2.522", "H -0.038 -3.083 0.674", "H -3.542 -2.909 0.934", "H -4.888 -0.988 0.339", "H -3.641 -0.996 2.414", "H 0.778 0.591 3.228", "H -0.147 1.758 2.873", "H 4.132 -0.681 0.236", "H 3.220 -0.496 -1.189", "H 3.238 0.736 -0.009", "H 1.298 -0.444 -1.959", "H 2.170 -1.004 -3.167", "H 0.874 1.154 -0.803", "H 4.635 0.417 -0.916", "H 1.620 1.791 1.460", "H 2.316 2.865 0.570"], "intermediate 1": ["Ge -0.601 -2.469 0.406", "Ge 0.997 -0.878 -0.525", "Ge 0.989 -0.888 -2.970", "Ge 3.222 -1.079 0.468", "Ge 2.756 2.895 -0.846", "O -1.968 1.236 -1.353", "N -3.832 0.116 0.400", "O -2.565 -0.287 2.867", "O -0.180 0.992 2.623", "O 0.330 0.783 -0.013", "H -0.205 -3.885 -0.059", "H -2.030 -2.174 -0.091", "H -0.590 -2.440 1.948", "H -0.418 -0.526 -3.494", "H 1.361 -2.290 -3.496", "H 1.999 0.134 -3.529", "H 3.645 -2.563 0.502", "H 3.191 -0.542 1.914", "H 4.273 -0.287 -0.335", "H 4.020 3.014 0.129", "H 3.621 2.501 -2.133", "H 2.705 4.459 -1.192", "H -1.107 1.111 -0.872", "H -1.859 0.732 -2.174", "H -4.179 -0.781 0.045", "H -3.360 -0.038 1.327", "H -4.624 0.756 0.518", "H -1.678 0.155 2.809", "H -2.361 -1.233 2.927", "H 0.545 0.540 3.081", "H 0.045 0.920 1.656", "H -3.147 0.522 -0.288", "H 1.004 1.492 -0.251"], "saddle 2": ["Ge -0.739 -2.541 0.233", "Ge 0.938 -0.894 -0.447", "Ge 1.179 -0.881 -2.883", "Ge 3.056 -1.278 0.714", "Ge 2.330 2.895 -1.039", "O -1.826 1.316 -1.313", "N -3.669 0.252 0.471", "O -2.315 -0.250 2.879", "O 0.080 0.989 2.619", "O 0.354 0.758 0.029", "H -0.367 -3.931 -0.331", "H -2.140 -2.174 -0.300", "H -0.827 -2.668 1.769", "H -0.140 -0.410 -3.539", "H 1.506 -2.288 -3.429", "H 2.300 0.080 -3.336", "H 3.548 -2.730 0.526", "H 2.879 -1.027 2.229", "H 4.161 -0.329 0.202", "H 2.667 4.150 -0.154", "H 3.774 2.375 -1.374", "H 1.946 3.588 -2.396", "H -0.973 1.117 -0.806", "H -1.739 0.819 -2.141", "H -4.060 -0.629 0.121", "H -3.163 0.069 1.374", "H -4.434 0.915 0.632", "H -1.421 0.184 2.825", "H -2.124 -1.200 2.882", "H 0.809 0.483 3.009", "H 0.215 0.910 1.619", "H -3.000 0.644 -0.243", "H 1.196 1.686 -0.404"], "the products' complex": ["Ge -2.339 -2.591 -0.056", "Ge -0.864 -0.676 0.322", "Ge 1.011 -1.232 1.783", "Ge -2.122 1.355 0.841", "Ge 1.099 2.651 3.176", "O 1.717 1.702 -1.047", "N -1.977 0.104 -3.140", "O -0.040 -0.342 -1.304", "O 1.859 -2.213 -1.793", "O 3.791 -0.187 -1.357", "H -1.538 -3.779 -0.631", "H -2.998 -3.038 1.266", "H -3.456 -2.228 -1.058", "H 1.627 -2.573 1.328", "H 0.519 -1.387 3.235", "H 2.101 -0.147 1.731", "H -2.722 1.288 2.260", "H -3.280 1.500 -0.172", "H -1.224 2.603 0.734", "H 0.065 1.518 3.220", "H 0.463 3.954 3.695", "H 1.574 2.868 1.729", "H 1.031 0.991 -1.150", "H 1.628 1.996 -0.127", "H -2.803 -0.441 -2.882", "H -1.744 -0.149 -4.103", "H 2.308 2.284 4.055", "H -2.265 1.085 -3.154", "H -0.739 -0.174 -2.023", "H 1.840 -2.767 -0.998", "H 1.123 -1.560 -1.654", "H 3.151 0.545 -1.213", "H 3.207 -0.961 -1.517"]}, "run_times": ["search by a learned potential (OrbMol-v2) plus a model of solvation (33 atoms): 640 s on 32 vCPUs (AMD EPYC).", "convergence of saddles, with the descents to their ends, by B3LYP-D4 in C-PCM water, in PySCF, 6 runs (33 atoms): 1,741 to 4,022 s each on 16 vCPUs (AMD EPYC, Intel Xeon).", "relaxation of the lowest candidates by B3LYP-D4 in C-PCM water, in PySCF, 3 runs (33 atoms): 941 to 1,591 s each on 16 vCPUs (AMD EPYC, Intel Xeon).", "vibrations by B3LYP-D4 in C-PCM water, in PySCF, 5 runs (33 atoms): 1,290 to 1,772 s each on 32 vCPUs (AMD EPYC, Intel Xeon).", "def2-TZVPD single points in PySCF, in four functionals in SMD water, and in ωB97M-V also in C-PCM and a vacuum, 8 runs (33 atoms): 948 to 1,602 s each on 8 vCPUs (AMD EPYC, Intel Xeon).", "search by a learned potential (OrbMol-v2) plus a model of solvation, 3 runs (15 to 17 atoms): 31 to 433 s each on 16 vCPUs (AMD EPYC).", "relaxation of the lowest candidates by B3LYP-D4 in C-PCM water, in PySCF, 2 runs (15 to 17 atoms): 80 to 110 s each on 8 vCPUs (AMD EPYC).", "vibrations by B3LYP-D4 in C-PCM water, in PySCF, 2 runs (15 to 17 atoms): 257 to 482 s each on 16 vCPUs (AMD EPYC).", "relaxation of the lowest candidates by B3LYP-D4 in C-PCM water, in PySCF, 3 runs (3 to 16 atoms): 17 to 155 s each on 4 vCPUs (AMD EPYC).", "vibrations by B3LYP-D4 in C-PCM water, in PySCF, 3 runs (3 to 16 atoms): 7 to 267 s each on 4 vCPUs (AMD EPYC).", "search by a learned potential (OrbMol-v2) plus a model of solvation, 2 runs (3 to 5 atoms): 10 to 15 s each on 4 vCPUs (AMD EPYC).", "def2-TZVPD single points in PySCF, in four functionals in SMD water, and in ωB97M-V also in C-PCM and a vacuum, 5 runs (3 to 17 atoms): 18 to 311 s each on 4 vCPUs (AMD EPYC)."]}